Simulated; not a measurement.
{"formula": "Ag3MnF8", "space_group": "C222", "property": "plasma frequency and Fermi velocity", "method": {"name": "r²SCAN+U (U = 1.7 eV on Mn)", "program": "The DFT code and BoltzTraP2 26.3.1", "known_error": "In our tests on 28 metals, its plasma frequencies missed the measured ones by 13% in the median and were mostly too high, most of all in the magnets Fe and FeSn, at 1.7 and 2.6 times the measured."}, "notes": ["BoltzTraP2 interpolated the bands from 1248 irreducible k-points. The sums over the Fermi surface are at 300 K, without spin–orbit coupling. The plasma frequency is Drude's, unscreened. All electrons are taken to have one mean free path λ, which isn't calculated. Correlations that make electrons heavier are left out.", "These figures depend on the U, and this method can leave a real Mott insulator metallic.", "These are the figures of the magnetic order that is given, and can change much with that order.", "The remaining notes are on the crystal's structure and ground state.", "r²SCAN+U can choose the wrong magnetic order, or give one to a crystal that really has none."], "caution": "The crystal's structure or ground state is in some doubt; see the notes after the results.", "values": {"plasma_frequency_eV": 0.65, "rms_fermi_velocity_1e5_m_per_s": 0.68, "resistivity_times_mean_free_path_1e-16_ohm_m2": 111, "lowest_plasma_frequency_eV": 0.26, "highest_plasma_frequency_eV": 0.82, "resistivity_times_mean_free_path_along_best_axis_1e-16_ohm_m2": 74.8, "resistivity_times_mean_free_path_along_worst_axis_1e-16_ohm_m2": 296, "spin_polarisation_of_current_percent": 99}, "structure": {"cell": {"a": 5.555, "b": 10.588, "c": 6.802}, "sites": [["Ag", "2a", 0, 0, 0], ["Ag", "4k", 0.25, 0.25, 0.7555], ["Mn", "2d", 0, 0, 0.5], ["F", "4g", 0, 0.2033, 0], ["F", "4h", 0, 0.174, 0.5], ["F", "8l", 0.2271, 0.0059, 0.6901]], "relaxed_in": "r²SCAN+U (U = 1.7 eV on Mn)", "starting_structure": "a calculated one from the Alexandria database"}, "ground_state": {"method": "r²SCAN+U", "program": "dft", "energy_above_hull_meV_per_atom": 75, "magnetic_order": "ferrimagnetic"}, "notes_on_the_results": {"notes": ["The plasma frequency is 0.82 eV along a, 0.71 along c and 0.26 along b, with a root mean square of 0.65.", "The resistivity times λ is 74.8 × 10⁻¹⁶ Ω m² along a, 97.0 along c and 296 along b, with a harmonic mean of 111.", "The mean plasma frequency is 0.64 eV for the majority spin and 0.05 eV for the minority spin, which add in squares. In these sums the two spins have 0.57 and 0.00 states per eV and atom. With one relaxation time, the current's spin polarisation is 99%, in favour of the majority spin.", "The remaining notes are on the crystal's structure and ground state.", "The crystal lies 75 meV per atom above another structure of this formula, one built by analogy with a form of Cd₃MnF₈, in space group R-3.", "The crystal comes out as a metal with its U, which suits insulators: a U favours moments, and an order of charges or orbitals that would open a gap can be missed."]}, "run_times": {"this_property": ["r²SCAN+U single point with band energies, 9 runs (12 atoms, 480 k-points, spin-polarised): from 40 s (bands at 90 k-points) to 71 s (bands at 320 k-points) on 16 vCPUs (AMD EPYC), summing to 7.9 min.", "BoltzTraP2, band interpolation and Boltzmann transport, 4 runs (12 atoms, 4 bands): from 2 s (207 irreducible k-points) to 9 s (1,248 irreducible k-points) on 4 vCPUs (AMD EPYC), summing to 17 s.", "Together these used 2.1 vCPU-hours."]}}